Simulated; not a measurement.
{"reaction": "Zr(NiPr2)(OMe)3 → Zr(OMe)3 + NiPr2", "what": "Loss of NiPr2 from (diisopropylamido)trimethoxozirconium as a radical, in the gas", "ligands": {"NiPr2": "diisopropylamido", "OMe": "methoxo"}, "about": "Each species is calculated as one uncharged molecule in vacuum, in its lowest form found, whatever its form in a real solid, liquid or vapour. Molecules are chosen to fill series, and some have never been made.", "series": ["Loss of NiPr2 from M(NiPr2)(OMe)3 as a radical, in the gas", "Loss of X from Zr(OMe)3X as a radical, in the gas", "Loss of NiPr2 from Zr(NiPr2)Z3 as a radical, in the gas"], "method": {"program": "The DFT code, in Gaussian basis sets, with all electrons and scalar relativity (X2C).", "structures": "Shapes, conformers and spins were searched with the learned potential OrbMol-v2. The lowest few of each spin were then relaxed in PBE0-D3(BJ), which also gave the harmonic vibrations. That used x2c-TZVPPall on C and H, and the energies' basis on other atoms.", "energies": "Single points on those structures, each with a search for lower electronic states, in x2c-TZVPPall (quadruple zeta from K on) with added diffuse functions, and with no counterpoise correction. Open shells are unrestricted, and so is a singlet where that lowers it. Each species has the spin that is lowest in ωB97M-V, which is the main method. ωB97M(2) is a double hybrid. Its second-order term can fail badly for a partly filled d shell, above all in the first row.", "CCSD(T)": "On restricted Hartree–Fock orbitals, in x2c-TZVPPall, plus MP2's change on going to x2c-QZVPPall with added diffuse functions. Hf to Hg instead have cc-pwCVTZ-PP and cc-pwCVQZ-PP, with core potentials. The valence is correlated, with any shells just under it, and the rest is frozen. It isn't extrapolated to a complete basis.", "thermal_terms": "An ideal gas at 1 bar, of rigid rotors with PBE0-D3(BJ)'s unscaled harmonic vibrations. The entropy of modes under about 100 cm⁻¹ is damped by Grimme's formula. Only one conformer counts, so entropies and free energies of floppy molecules are rough. All the methods share these terms, and the spin–orbit shift.", "charges_and_bond_orders": "Intrinsic charges and spin populations come from the DFT code's own form of intrinsic atomic orbitals, and bond orders are Wiberg–Mayer indices in similar orbitals.", "spin_orbit_coupling": "Its shift is that of self-consistent two-component PBE0, in a triple-zeta basis with spin–orbit core potentials on heavy atoms. A light degenerate radical has its first-order lowering instead, and a free F, Cl or Br atom has its hydride's shift plus that lowering (an atom's from the DFT code's built-in PBE atom)."}, "check_against_measurements": "This reaction counts as unchecked, as the check had too few cases like it. On 30 measured transition metals' bond enthalpies (nearly all to F, Cl or methyl, and none of them to Zr or Hf), ωB97M-V is off by a mean of 18 kJ/mol (4.8%), and passes the marks that were set beforehand.", "check_of_the_search": "Of 139 random reactions that were searched again, with 2.5 times the effort and other random starts, 0 of 263 species and 2 of 32 saddles came out over 4 kJ/mol lower. The largest fall in a barrier was 41 kJ/mol (13%). The reaction enthalpies moved by a mean of 0.1 kJ/mol (0.04%). That leaves out 1 whose repeat hadn't ended.", "products_less_reactants": {"enthalpy_at_298_K_kJ_per_mol": {"ωB97M-V": 354.8, "PBE0-D3(BJ)": 340.8, "r²SCAN-D4": 328.6, "ωB97M(2)": 356.6, "CCSD(T)": 360.4}, "agreement": "The 5 values agree on its sign. They span 32 kJ/mol, or 9% of ωB97M-V's.", "its_parts_kJ_per_mol": {"ωB97M-V electronic energy": 362.2, "spin–orbit shift": 0.0, "PBE0-D3(BJ) zero-point energy": -6.7, "heating to 298 K": -0.7}, "PBE0-D3(BJ)_entropy_at_298_K_J_per_mol_K": 193, "ωB97M-V_Gibbs_energy_at_1_bar_kJ_per_mol": {"298 K": 297, "500 K": 255, "700 K": 212}, "D3(BJ)_dispersion's_part_of_PBE0's_value_kJ_per_mol": 29.0}, "the_broken_bond_in_PBE0-D3(BJ)": {"ligand": "NiPr2", "distances_Å": {"Zr–N": 2.038}, "bond_order": 0.94, "relaxed_force_constant_N_per_m": 287, "ligand's_intrinsic_charge_e": -0.33, "ligand's_Bader_charge_e": -0.57, "electronic_energy_to_part_the_unrelaxed_fragments_kJ_per_mol": 391, "their_relaxation_afterwards_kJ_per_mol": {"the rest": -27, "the ligand": -16}}, "ceilings_on_the_rate": {"method": "A rough ceiling, as no path was searched: the equilibrium constant, times the rate at which the two products would rejoin if every collision of hard spheres 5 Å across did so, and at most kT/h. A barrier to rejoining, a change of spin or the need to line up makes the real rate lower, perhaps by powers of ten. It's the forward rate alone, in the high-pressure limit, so a small molecule at a reactor's pressure can be far slower, and a surface far faster. The rates aren't checked against measurements, and an error of 10 kJ/mol changes one 8-fold at 300 °C. The methods share their entropies, whose error can be tenfold too, and isn't in the spread.", "200 °C": {"log10_of_the_rate_per_s": {"ωB97M-V": -19.1, "PBE0-D3(BJ)": -17.5, "r²SCAN-D4": -16.2, "ωB97M(2)": -19.3, "CCSD(T)": -19.7}, "spread_across_methods_in_powers_of_ten": 3.5, "in_ωB97M-V": {"set_by": "the products' parting", "ΔH_kJ_per_mol": 353, "log10_of_the_prefactor_of_exp(−ΔH/RT)_per_s": 19.9}}, "300 °C": {"log10_of_the_rate_per_s": {"ωB97M-V": -12.2, "PBE0-D3(BJ)": -10.9, "r²SCAN-D4": -9.8, "ωB97M(2)": -12.3, "CCSD(T)": -12.7}, "spread_across_methods_in_powers_of_ten": 2.9, "in_ωB97M-V": {"set_by": "the products' parting", "ΔH_kJ_per_mol": 351, "log10_of_the_prefactor_of_exp(−ΔH/RT)_per_s": 19.9}}, "400 °C": {"log10_of_the_rate_per_s": {"ωB97M-V": -7.3, "PBE0-D3(BJ)": -6.2, "r²SCAN-D4": -5.3, "ωB97M(2)": -7.5, "CCSD(T)": -7.8}, "spread_across_methods_in_powers_of_ten": 2.5, "in_ωB97M-V": {"set_by": "the products' parting", "ΔH_kJ_per_mol": 350, "log10_of_the_prefactor_of_exp(−ΔH/RT)_per_s": 19.8}}}, "species": [{"species": "Zr(NiPr2)(OMe)3", "name": "(diisopropylamido)trimethoxozirconium", "formula": "C9H23NO3Zr", "spin": "singlet", "starts_relaxed": {"by the learned potential": 48, "by DFT, until clearly higher": 2}, "in_PBE0-D3(BJ)": {"bonds_to_the_centre": [{"ligand": "NiPr2", "count": 1, "distances_Å": {"Zr–N": 2.038}, "bond_order": 0.94, "relaxed_force_constant_N_per_m": 287, "ligand's_intrinsic_charge_e": -0.33}, {"ligand": "OMe", "count": 2, "distances_Å": {"Zr–O": 1.936}, "bond_order": 0.93, "relaxed_force_constant_N_per_m": 353, "ligand's_intrinsic_charge_e": -0.41}, {"ligand": "OMe", "count": 1, "distances_Å": {"Zr–O": 1.925}, "bond_order": 0.98, "relaxed_force_constant_N_per_m": 372, "ligand's_intrinsic_charge_e": -0.38}], "angles_degrees": {"N–Zr–O": [106, 108], "O–Zr–O": [110, 112]}, "centre's_charge_e": {"intrinsic": 1.54, "Bader": 2.58}, "dipole_moment_D": 0.33, "highest_filled_level_eV": -5.88, "orbital_gap_eV": 5.61, "zero_point_energy_kJ_per_mol": 833.9, "entropy_at_298_K_J_per_mol_K": 667, "strongest_harmonic_infrared_bands_[cm⁻¹,km/mol]": [[1211, 1258], [1228, 251], [1253, 131], [2995, 288], [3059, 134]], "atoms_Å": "Zr 0.000 0.000 0.000; C 3.051 1.077 -2.230; C 1.606 0.593 -2.299; C 1.086 0.570 -3.733; N 0.724 1.307 -1.386; C 0.530 2.729 -1.617; C 1.014 3.549 -0.428; C -0.928 3.042 -1.930; H 3.131 2.115 -2.560; H 3.697 0.475 -2.871; H 3.421 1.017 -1.206; H 1.620 -0.461 -1.963; H 1.054 1.577 -4.154; H 1.730 -0.036 -4.374; H 0.076 0.157 -3.763; H 1.126 3.028 -2.488; H 2.067 3.348 -0.224; H 0.441 3.287 0.466; H 0.892 4.620 -0.606; H -1.267 2.477 -2.800; H -1.560 2.766 -1.081; H -1.073 4.107 -2.128; C 2.686 -1.236 1.490; O 1.503 -0.757 0.956; H 3.490 -0.497 1.395; H 3.007 -2.151 0.978; H 2.568 -1.470 2.554; C -2.019 1.593 2.075; O -1.160 1.018 1.150; H -2.078 2.675 1.918; H -1.669 1.417 3.097; H -3.029 1.181 1.982; C -1.515 -2.376 -1.739; O -0.946 -1.406 -0.934; H -1.336 -2.163 -2.800; H -2.599 -2.426 -1.584; H -1.096 -3.364 -1.518"}}, {"species": "Zr(OMe)3", "name": "trimethoxozirconium", "formula": "C3H9O3Zr", "spin": "doublet", "⟨S²⟩_in_ωB97M-V": 0.751, "starts_relaxed": {"by the learned potential": 32, "by DFT, until clearly higher": 1}, "in_PBE0-D3(BJ)": {"bonds_to_the_centre": [{"ligand": "OMe", "count": 3, "distances_Å": {"Zr–O": 1.922}, "bond_order": 0.99, "relaxed_force_constant_N_per_m": 376, "ligand's_intrinsic_charge_e": -0.39}], "angles_degrees": {"O–Zr–O": [120]}, "centre's_charge_e": {"intrinsic": 1.18, "Bader": 2.04}, "centre's_intrinsic_spin_population": 1.05, "dipole_moment_D": 0.02, "highest_filled_level_eV": -4.37, "orbital_gap_eV": 3.2, "zero_point_energy_kJ_per_mol": 324.6, "entropy_at_298_K_J_per_mol_K": 470, "strongest_harmonic_infrared_bands_[cm⁻¹,km/mol]": [[526, 232], [1181, 38], [1207, 1422], [3007, 354], [3076, 207]], "atoms_Å": "Zr 0.000 0.000 0.000; C -3.122 -0.926 0.592; O -1.811 -0.550 0.332; H -3.511 -0.404 1.472; H -3.182 -2.003 0.779; H -3.768 -0.691 -0.260; C 1.461 -0.836 -2.849; O 0.862 -0.477 -1.650; H 1.580 0.039 -3.496; H 0.855 -1.576 -3.383; H 2.452 -1.267 -2.674; C 1.647 1.797 2.238; O 0.945 1.039 1.312; H 1.871 1.204 3.130; H 1.061 2.669 2.547; H 2.593 2.152 1.817"}}, {"species": "NiPr2", "name": "diisopropylaminyl radical", "formula": "C6H14N", "smiles": "CC(C)[N]C(C)C", "spin": "doublet", "⟨S²⟩_in_ωB97M-V": 0.754}], "run_times": ["search over shapes, conformers and spins, with the learned potential OrbMol-v2, 3 runs (16 to 37 atoms): 61 to 726 s each on 4 vCPUs (AMD EPYC).", "PBE0-D3(BJ) relaxations and vibrations, in the DFT code (37 atoms): 650 s on 16 vCPUs (AMD EPYC).", "single points in four functionals, with PBE0's charges and bond orders, in the DFT code (37 atoms): 275 s on 16 vCPUs (AMD EPYC).", "PBE0-D3(BJ) relaxations and vibrations, in the DFT code, 2 runs (16 to 21 atoms): 71 to 295 s each on 8 vCPUs (AMD EPYC).", "single points in four functionals, with PBE0's charges and bond orders, in the DFT code, 2 runs (16 to 21 atoms): 65 to 196 s each on 8 vCPUs (AMD EPYC).", "PBE0 single points without and with spin–orbit coupling, in the DFT code (37 atoms): 37 s on 16 vCPUs (AMD EPYC).", "CCSD(T) in a triple-zeta basis, and MP2 in a quadruple-zeta one, in the DFT code (37 atoms): 93 s on one H200.", "PBE0 single points without and with spin–orbit coupling, in the DFT code (16 atoms): 193 s on 4 vCPUs (AMD EPYC).", "CCSD(T) in a triple-zeta basis, and MP2 in a quadruple-zeta one, in the DFT code, in which at least one calculation stopped for want of memory, 2 runs (16 to 21 atoms): 104 to 143 s each on 16 vCPUs (AMD EPYC).", "CCSD(T) in a triple-zeta basis, and MP2 in a quadruple-zeta one, in the DFT code, 2 runs (16 to 21 atoms): 586 to 980 s each on 32 vCPUs (AMD EPYC).", "PBE0 single points without and with spin–orbit coupling, in the DFT code (21 atoms): 93 s on 8 vCPUs (AMD EPYC).", "PBE0-D3(BJ) single points of the two unrelaxed fragments, in the DFT code (16 atoms): 14 s on 16 vCPUs (AMD EPYC)."]}